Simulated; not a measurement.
{"formula": "MgCoZn12", "space_group": "C2/m", "property": "orbital make-up of the electronic states", "method": {"name": "r²SCAN, with Löwdin's projections of the states", "program": "our DFT code", "known_error": "In our tests on 61 crystals, our DFT code and VASP agreed within 0.05 eV on a centre and 1 point on a share nine times in ten, but another choice of orbitals often changes a share by 10 to 60% of itself, and typically moves a centre by 0.1 eV, or by 0.3 for an early metal's d and 0.7 for a metal's p."}, "notes": ["Our DFT code projects the states on free atoms' orbitals, made orthogonal by Löwdin's method, and our own script averages over energy, so counts and shares are approximate.", "A shell's centre is the mean energy of the middle 80% of its filled states, over all its element's atoms, and its marks are the means around their 10% and 90% points. Its count includes its share of the bonds, so a formally empty shell has one too.", "In our tests against measurement (in arXiv:1505.05245 and arXiv:2007.11150), r²SCAN put the d states of Zn and Cd 1.6 to 3.2 eV too high.", "Energies are from the Fermi level, and states are counted down to −12 eV, or −17 for Zn 3d. A shell may have gaps between its marks, so its centre is a mean and needn't be a level. Weight in a distant band can pull a mark far out, and the centre too.", "Densities of states are of both spins, and are converged to about 5%, except beside narrow peaks and in dips. Those at the Fermi level are averaged over about 0.1 eV, so beside a steep edge they take in its tail.", "The remaining notes are on the crystal's structure and ground state.", "r²SCAN puts the magnetic metals Cr, Fe and Co too low in energy beside many of their compounds, so one that has been made can seem unstable, most of all where that element is among its competing phases."], "caution": "Some of these results are doubtful; see the notes after them.", "structure": {"cell": {"a": 10.662, "b": 7.154, "c": 5.378, "beta": 103.56}, "sites": [["Mg", "2a", 0, 0, 0], ["Co", "2c", 0, 0, 0.5], ["Zn", "4i", 0.2234, 0, 0.3873], ["Zn", "4i", 0.384, 0, 0.0523], ["Zn", "8j", 0.0753, 0.3051, 0.3326], ["Zn", "8j", 0.1798, 0.1846, 0.7907]], "relaxed_in": "r²SCAN", "starting_structure": "a calculated one, made by putting other elements into a structure from the Materials Project or the Crystallography Open Database and relaxing it with the learned potential PET-OMat"}, "values": {"filled_shells": {"Co 3d": {"electrons_per_atom": 8.3, "centre_eV": -1.49, "lower_mark_eV": -2.9, "upper_mark_eV": -0.6}, "Zn 3d": {"electrons_per_atom": 10.0, "centre_eV": -7.85, "lower_mark_eV": -8.5, "upper_mark_eV": -7.3}}, "states_at_the_fermi_level_per_eV_per_atom": 0.24, "mean_states_per_eV_per_atom_in_ranges_from_the_fermi_level": {"−1.5 to 0 eV": 0.43, "−0.3 to 0 eV": 0.3, "0 to 0.3 eV": 0.21, "0 to 1.5 eV": 0.25}, "shares_at_the_fermi_level_percent": {"Co 3d": 22, "Zn 3d": 2, "the rest": 76}, "states_at_the_fermi_level_per_eV_per_atom_of_its_element": {"Co 3d": 0.75, "Zn 3d": 0.006}}, "ground_state": {"method": "r²SCAN", "program": "our DFT code", "energy_above_hull_meV_per_atom": 35, "magnetic_order": "none"}, "notes_on_the_results": {"notes": ["Within 1.5 eV of the Fermi level the density of states, per eV and atom and averaged over about 0.1 eV, is highest (0.71) at −1.45 eV. It stays above half of that from −2.43 to −0.58 eV, which reaches beyond those 1.5 eV. Within 1.5 eV of the Fermi level it is lowest (0.18) at +0.35 eV.", "The rest of the states lies in shells that aren't named, such as most elements' outer s, or in no orbital, as between the atoms. At the Fermi level it is so large that the named shells are a poor description. Most metals' empty p shells aren't projected on, so their neighbours' counts and shares take in part of that weight."]}, "run_times": {"this_property": ["Our DFT code, r²SCAN single point with density of states (14 atoms, 252 k-points, 1,573-point k-mesh for the density of states): 48 s on 16 vCPUs (AMD EPYC)."]}}